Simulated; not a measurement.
{"formula": "NaCuCd2F8", "space_group": "Cmmm", "property": "orbital make-up of the electronic states", "method": {"name": "r²SCAN, with Löwdin's projections of the states", "program": "our DFT code", "known_error": "In our tests on 61 crystals, our DFT code and VASP agreed within 0.05 eV on a centre and 1 point on a share nine times in ten, but another choice of orbitals often changes a share by 10 to 60% of itself, and typically moves a centre by 0.1 eV, or by 0.3 for an early metal's d and 0.7 for a metal's p."}, "notes": ["Our DFT code projects the states on free atoms' orbitals, made orthogonal by Löwdin's method, and our own script averages over energy, so counts and shares are approximate.", "A shell's centre is the mean energy of the middle 80% of its filled states, over all its element's atoms, and its marks are the means around their 10% and 90% points. Its count includes its share of the bonds, so a formally empty shell has one too.", "What a shell has below the lowest energy that is counted, as in the 2s bands of N, O and F, is left out, so its count can be short.", "In our tests against measurement (in arXiv:1505.05245 and arXiv:2007.11150), r²SCAN put the d states of Zn and Cd 1.6 to 3.2 eV too high.", "Energies are from the valence-band top, and states are counted down to −12 eV, or −17 for Cd 4d. A shell may have gaps between its marks, so its centre is a mean and needn't be a level. Weight in a distant band can pull a mark far out, and the centre too.", "The shares of the highest filled and the lowest empty state are means over any states that are degenerate with them. Those within 0.3 eV can differ, since a flatter band nearby can outweigh that state.", "The rest of the states lies in shells that aren't named, such as most elements' outer s, or in no orbital, as between the atoms. Most metals' empty p shells aren't projected on, so their neighbours' counts and shares take in part of that weight.", "The remaining notes are on the crystal's structure and ground state.", "r²SCAN can choose the wrong magnetic order, or give one to a crystal that really has none."], "caution": "The crystal's structure or ground state is in some doubt; see the notes after the results.", "values": {"filled_shells": {"Cu 3d": {"electrons_per_atom": 8.7, "centre_eV": -3.2, "lower_mark_eV": -5.4, "upper_mark_eV": -0.9}, "Cd 4d": {"electrons_per_atom": 9.9, "centre_eV": -4.79, "lower_mark_eV": -5.6, "upper_mark_eV": -2.2}, "F 2p": {"electrons_per_atom": 5.7, "centre_eV": -1.85, "lower_mark_eV": -4.5, "upper_mark_eV": -0.5}}, "shares_within_0.3_eV_of_the_valence_band_top_percent": {"F 2p": 75, "Cd 4d": 14, "Cu 3d": 9, "the rest": 1}, "shares_within_0.3_eV_of_the_conduction_band_bottom_percent": {"Cu 3d": 58, "F 2p": 37, "Cd 4d": 2, "the rest": 4}, "shares_of_the_highest_filled_state_percent": {"F 2p": 71, "Cu 3d": 17, "Cd 4d": 11, "the rest": 1}, "shares_of_the_lowest_empty_state_percent": {"Cu 3d": 60, "F 2p": 34, "Cd 4d": 1, "the rest": 5}}, "structure": {"cell": {"a": 6.941, "b": 6.958, "c": 6.798}, "sites": [["Na", "2a", 0, 0, 0], ["Cu", "2d", 0, 0, 0.5], ["Cd", "4l", 0, 0.5, 0.2531], ["F", "4g", 0.3075, 0, 0], ["F", "4h", 0.2771, 0, 0.5], ["F", "8n", 0, 0.184, 0.2955]], "relaxed_in": "r²SCAN", "starting_structure": "a calculated one from the Alexandria database"}, "ground_state": {"method": "r²SCAN", "program": "our DFT code", "energy_above_hull_meV_per_atom": 33, "magnetic_order": "antiferromagnetic"}, "notes_on_the_results": {"notes": ["The remaining notes are on the crystal's structure and ground state.", "Without a U, the gap in r²SCAN of a compound with moments on an open d shell can be several times too narrow."]}, "run_times": {"this_property": ["Our DFT code, r²SCAN single point with density of states (24 atoms, 60 k-points, 528-point k-mesh for the density of states, spin-polarised): 88 s on 16 vCPUs (Intel Xeon)."]}}